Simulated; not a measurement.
{"formula": "CsAsSe2", "space_group": "Pbca", "property": "effective masses", "method": {"name": "r²SCAN+rVV10 without spin–orbit coupling or phonons, as the bare bands' conductivity masses, averaged over each edge's carriers at 300 K", "program": "The DFT code and BoltzTraP2 26.3.1", "known_error": "In our tests against HSE06 with spin–orbit coupling, r²SCAN's mean masses were 8% off for the electrons of 12 semiconductors and 13% off for the holes of nine, which were mostly too light."}, "notes": ["A carrier's mass is the harmonic mean over directions.", "The distance to the next band is the least at one k-point, among the states within 0.1 eV of the edge.", "Coordinates of k are in the reciprocal axes of the conventional cell.", "The remaining notes are on the crystal's structure and ground state.", "A real form can lie above another if it is made at high pressure or temperature. DFT can also misrank two forms, as r²SCAN puts rutile above anatase, and hcp Co above bcc.", "The gap in r²SCAN+rVV10 is typically 20 to 30% too narrow, by our tests."], "values": {"electron_mass_mₑ": 0.89, "electron_masses_by_direction_mₑ": {"along a": 0.56, "along b": 0.67, "along c": 17}, "electron_density_of_states_mass_mₑ": 2.3, "effective_density_of_conduction_states_at_300_K_per_cm3": 9e+19, "conduction_bottom_at": "near k = (0.27, 0, 0)", "distance_to_the_next_conduction_band_eV": 0.0, "hole_mass_mₑ": 0.98, "hole_masses_by_direction_mₑ": {"along b": 0.63, "along a": 1.1, "along c": 1.9}, "hole_density_of_states_mass_mₑ": 0.99, "effective_density_of_valence_states_at_300_K_per_cm3": 2.5e+19, "valence_top_at": "Γ", "distance_to_the_next_valence_band_eV": 0.0}, "structure": {"cell": {"a": 6.806, "b": 9.651, "c": 16.533}, "sites": [["Cs", "8c", 0.1352, 0.1953, 0.0767], ["As", "8c", 0.2379, 0.0294, 0.2847], ["Se", "8c", 0.0155, 0.6323, 0.7153], ["Se", "8c", 0.1353, 0.029, 0.4184]], "relaxed_in": "r²SCAN+rVV10", "starting_structure": "a measured one from the Crystallography Open Database"}, "ground_state": {"method": "r²SCAN+rVV10", "program": "dft", "energy_above_hull_meV_per_atom": 7, "magnetic_order": "none"}, "notes_on_the_results": {"notes": ["The remaining notes are on the crystal's structure and ground state.", "The crystal lies 7 meV per atom above another structure of this formula, a measured one (COD 2208447) in space group P2_1/c."]}, "run_times": {"this_property": ["r²SCAN+rVV10 single point with band energies, 7 runs (32 atoms, 12 k-points): from 11 s (bands at 1 k-point) to 2.6 min (bands at 320 k-points) on 16 vCPUs (AMD EPYC), summing to 9.2 min.", "BoltzTraP2, band interpolation and Boltzmann transport (32 atoms, 12 bands, 446 irreducible k-points): 9 s on 4 vCPUs (AMD EPYC).", "Together these used 2.5 vCPU-hours."]}}